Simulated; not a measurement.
{"formula": "Ti8NiSn2", "space_group": "Cm", "property": "relaxed structure and formation energy", "method": {"name": "r²SCAN", "program": "dft", "known_error": "On alloys and other crystals with few anions or none in our tests, it missed measured formation enthalpies by 0.05 eV per atom and volumes by 1.5% on average. Its competing phases and elements may have used any of our builds. Put on one zero, their energies agreed within 0.13 meV per atom in nine of ten, but about one magnetic run in fifty ended in another state."}, "notes": ["A learned potential took the relaxation's first steps, and DFT finished it. No distortion of lower symmetry was looked for, except any that an order of spins or orbitals brings, so the crystal may be unstable against one.", "The values with spin–orbit coupling rest on a further run, with no atom moved and the spins started along c. All the others leave it out.", "The hull is built from a list of measured and predicted phases of these elements, in the same method. Most of those were relaxed by a learned potential and then loosely by DFT, which in a few left the potential's cell as it was.", "In our tests the cohesive energies of 22 transition metals missed by 0.4 eV per atom on average, and a compound carries its elements' errors in proportion.", "The states at the Fermi level are averaged over about 0.1 eV.", "A label such as Ti1 counts that element's sites, in the structure's order.", "The formation energy is relative to ω-Ti (lower in r²SCAN than its usual form), ferromagnetic fcc Ni and grey Sn.", "Our list of phases has no other structure of this formula, so none was compared.", "r²SCAN puts grey tin, the reference for Sn, about 0.1 eV per atom too far below white tin, the metal (against the real difference in Mehl et al., arXiv:2010.07168). So a metal's formation energy can be about 0.1 eV too high for each Sn atom, as our fit to measured intermetallics also finds, with a wide scatter. That changes its energy above the hull only where elemental Sn is a competing phase.", "r²SCAN can give a metal moments that are too large, or that the real one lacks, and can choose the wrong order."], "caution": "Some of these results are doubtful; see the notes after them.", "values": {"formation_energy_eV_per_atom": -0.259, "energy_above_hull_meV_per_atom": 67, "cohesive_energy_eV_per_atom": 4.68, "band_gap_eV": 0.0, "states_at_fermi_level_per_eV_per_atom": 0.48, "unenhanced_sommerfeld_coefficient_mJ_per_K2_per_mol_of_atoms": 1.12, "density_g_per_cm3": 5.93, "volume_Å3_per_atom": 17.27, "magnetic_order": "ferrimagnetic", "kind_of_order_is_decided_in_this_method": false, "net_moment_μB_per_formula_unit": 0.37, "formation_energy_with_spin_orbit_eV_per_atom": -0.259, "band_gap_with_spin_orbit_eV": 0.0, "states_at_fermi_level_with_spin_orbit_per_eV_per_atom": 0.48, "dimensions_of_bonding": 3, "is_polar": true, "nearest_neighbours_Å": {"Ti–Ni": 2.33, "Ti–Ti": 2.61, "Ti–Sn": 2.84}, "neighbours": {"Ti1": "1 Ni at 2.42 Å, 10 Ti at 2.61 to 3.46 Å and 2 Sn at 2.85 Å", "Ti2 and Ti7": "1 Ni at 2.33 to 2.51 Å, 8 Ti at 2.65 to 3.39 Å and 3 Sn at 2.86 to 2.94 Å", "Ti3": "8 Ti at 2.81 to 3.39 Å and 4 Sn (1 at 2.85, 1 at 3.03 and 2 at 3.04 Å)", "Ti4": "2 Ni at 2.69 Å, 9 Ti at 2.78 to 3.19 Å and 3 Sn (1 at 2.98, 1 at 3.09 and 1 at 3.29 Å)", "Ti5": "9 Ti at 2.78 to 3.19 Å, 2 Ni at 2.98 Å and 3 Sn (2 at 2.98 and 1 at 3.37 Å)", "Ti6": "4 Sn (1 at 2.84, 2 at 3.03 and 1 at 3.06 Å) and 10 Ti at 2.86 to 3.46 Å", "Ti8": "8 Ti at 2.61 to 3.09 Å, 2 Ni at 2.84 and 3.05 Å and 2 Sn at 2.85 Å", "Ni": "9 Ti at 2.33 to 3.05 Å", "Sn1": "12 Ti at 2.85 to 3.29 Å", "Sn2": "12 Ti at 2.84 to 3.37 Å and 2 Ni at 3.39 Å"}, "lowest_mixture_of_other_formulas": [{"formula": "Ti3Sn", "space_group": "Pm-3n", "share_of_atoms": 0.727, "formation_energy_eV_per_atom": -0.344, "structure_is_by_analogy": true}, {"formula": "Ti2Ni", "space_group": "Fd-3m", "share_of_atoms": 0.273, "formation_energy_eV_per_atom": -0.28, "structure_is_from": "the Materials Project"}], "energy_above_that_mixture_meV_per_atom": 67}, "structure": {"cell": {"a": 15.105, "b": 4.66, "c": 5.401, "beta": 91.28}, "sites": [["Ti", "2a", 0, 0, 0], ["Ti", "2a", 0.0671, 0, 0.5504], ["Ti", "2a", 0.1838, 0, 0.0928], ["Ti", "2a", 0.373, 0, 0.1449], ["Ti", "2a", 0.457, 0, 0.6931], ["Ti", "2a", 0.6463, 0, 0.7693], ["Ti", "2a", 0.7594, 0, 0.3103], ["Ti", "2a", 0.8352, 0, 0.8444], ["Ni", "2a", 0.9127, 0, 0.3703], ["Sn", "2a", 0.2611, 0, 0.6163], ["Sn", "2a", 0.5678, 0, 0.2425]], "relaxed_in": "r²SCAN", "before_relaxation": {"source": "a calculated one from the Alexandria database", "space_group": "C2/m", "cell": {"a": 15.156, "b": 4.724, "c": 5.3, "beta": 92.42}, "sites": [["Ti", "4i", 0.0811, 0, 0.5778], ["Ti", "4i", 0.1556, 0, 0.1183], ["Ti", "4i", 0.2652, 0, 0.663], ["Ti", "4i", 0.4552, 0, 0.7255], ["Ni", "2a", 0, 0, 0], ["Sn", "4i", 0.3474, 0, 0.1911]]}}, "notes_on_the_results": {"notes": ["The crystal's relaxation began in space group C2/m with 11 atoms in the primitive cell, and didn't keep that symmetry.", "The magnetic order is undecided, since the lowest states are too close to rank with confidence."]}, "run_times": {"relaxation_and_ground_state": ["The learned potential PET-OMat, first guess at the structure, which DFT may not use (11 atoms): 11 s on 4 vCPUs (AMD EPYC).", "r²SCAN single point (11 atoms, 60 k-points, spin-polarised): 89 s on 4 vCPUs (Intel Xeon).", "r²SCAN single point, 9 runs (spin-polarised, light settings): from 46 s (11 atoms, 192 k-points) to 6.9 min (22 atoms, 96 k-points) on 16 vCPUs, summing to 26 min.", "r²SCAN relaxation, 4 runs (spin-polarised): from 35 s (11 atoms, 192 k-points, 8 steps) to 3.5 min (11 atoms, 192 k-points, 15 steps) on 16 vCPUs, summing to 6.7 min.", "r²SCAN single point (11 atoms, 192 k-points, light settings): 20 s on 4 vCPUs (Intel Xeon).", "r²SCAN single point, 50 runs (spin-polarised): from 8 s (11 atoms, 192 k-points, light settings) to 2.0 min (22 atoms, 96 k-points, light settings) on 16 vCPUs, summing to 28 min.", "r²SCAN single point with band energies (11 atoms, 576 k-points, bands at 314 k-points, spin-polarised): 2.3 min on 16 vCPUs (Intel Xeon).", "r²SCAN single point with density of states (11 atoms, 120 k-points, 960-point k-mesh for the density of states, spin-polarised): 55 s on 16 vCPUs (Intel Xeon).", "r²SCAN+SOC single point with density of states (11 atoms, 120 k-points, 960-point k-mesh for the density of states): 4.0 min on 16 vCPUs (Intel Xeon).", "Together these used 18 vCPU-hours."]}}